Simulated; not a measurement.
{"material": "amorphous La₅₉Hf₄₁ oxynitride with 28% N", "nominal_atomic_percent": {"Hf": 16.43, "La": 23.64, "N": 16.78, "O": 43.15}, "how_its_cells_were_made": "The learned potential PET-MAD-S 1.6 cooled 6 melts of about 100 atoms (starting temperature 4400 to 4500 K) at 97 to 99 K/ps, with its pressure corrected to DFT's, to 45% of their starting temperature, and then to 300 K in a few ps. VASP, in r²SCAN+rVV10 without spin, then relaxed each glass's atoms and volume at 0 K. Springs kept the hot anions from pairing. So fast a quench leaves more disorder than a real glass has, and the composition may really crystallise or unmix.", "cell": "Number 2 of 6. One cell's values scatter about the glass's.", "atoms_in_the_cell": {"Hf": 16, "La": 25, "N": 17, "O": 44}, "structure": {"method": "A learned potential's quench, last relaxed in r²SCAN+rVV10 by our DFT code.", "cubic_cell_side_angstrom": 11.851, "positions_angstrom": {"Hf": [[1.99, 2.87, 0.28], [7.46, 2.69, 0.17], [4.21, 8.69, 1.11], [1.65, 10.26, 6.83], [6.31, 10.39, 6.98], [5.24, 5.08, 0.89], [10.6, 7.62, 3.15], [4.5, 0.99, 0.53], [6.86, 4.43, 4.24], [9.38, 3.11, 2.53], [1.93, 1.46, 9.18], [4.42, 2.66, 3.25], [9.92, 6.72, 9.01], [1.2, 9.28, 3.55], [8.44, 6.02, 1.09], [0.95, 8.39, 0.19]], "La": [[7.85, 4.01, 8.53], [9.83, 4.98, 5.56], [10.67, 1.96, 10.83], [4.58, 1.57, 6.78], [6.26, 6.83, 6.86], [2.89, 7.38, 9.35], [7.61, 0.05, 9.77], [11.75, 10.45, 9.44], [10.12, 0.94, 7.04], [6.57, 7.53, 10.28], [4.17, 4.05, 9.49], [9.48, 9.02, 11.76], [4.1, 10.63, 9.82], [1.29, 2.73, 3.94], [2.09, 5.97, 2.34], [3.95, 11.18, 3.84], [11.42, 5.19, 11.65], [7.14, 8.06, 3.52], [10.57, 11.74, 2.75], [1.76, 11.41, 0.82], [0.35, 4.09, 8.08], [9.53, 9.68, 5.59], [1.22, 6.75, 6.15], [6.92, 11.03, 1.39], [7.4, 0.85, 4.33]], "N": [[3.13, 1.24, 10.83], [3.08, 1.82, 1.82], [5.99, 3.8, 2.26], [9.28, 4.02, 0.64], [2.42, 9.61, 5.11], [2.23, 8.82, 1.71], [6.4, 0.98, 11.65], [2.49, 11.54, 8.19], [5.54, 11.51, 5.53], [4.23, 10.85, 0.64], [8.03, 6.59, 8.46], [8.51, 1.44, 1.81], [6.61, 6.59, 0.63], [8.93, 7.86, 1.9], [1.0, 3.23, 10.33], [0.74, 7.19, 3.89], [10.99, 9.51, 3.64]], "O": [[10.62, 8.51, 9.66], [11.04, 2.25, 3.15], [2.75, 2.72, 7.95], [11.55, 10.02, 0.35], [6.2, 4.08, 11.15], [9.84, 0.21, 4.94], [8.37, 2.29, 10.22], [4.12, 6.68, 1.65], [3.28, 1.52, 4.69], [5.78, 3.09, 8.19], [1.41, 6.73, 11.03], [5.33, 8.98, 8.14], [7.19, 8.83, 5.9], [10.44, 4.84, 9.54], [3.49, 4.32, 0.04], [9.24, 6.73, 11.14], [9.8, 3.2, 7.3], [5.44, 9.35, 2.56], [8.12, 10.56, 3.39], [5.53, 0.81, 2.69], [11.56, 7.13, 1.23], [5.66, 11.74, 8.42], [7.37, 9.87, 11.09], [7.55, 4.86, 6.19], [3.1, 4.19, 3.55], [4.44, 8.38, 10.99], [1.58, 8.56, 7.77], [8.2, 11.23, 7.27], [11.78, 1.18, 8.75], [9.49, 7.36, 4.79], [1.19, 11.33, 3.04], [9.91, 11.58, 10.27], [11.03, 6.32, 7.3], [0.37, 1.35, 0.52], [5.73, 2.83, 4.89], [0.35, 4.26, 5.58], [1.85, 9.59, 10.61], [6.03, 6.24, 4.52], [2.18, 5.62, 8.01], [11.51, 10.61, 6.95], [8.56, 5.19, 3.11], [5.01, 6.16, 9.02], [0.9, 4.1, 1.49], [8.47, 3.01, 4.38]]}}, "density": {"method": "The volume that VASP's r²SCAN+rVV10 gave after the learned potential's quench.", "known_error": "It was 4% from the measured density (root mean square) in 45 oxide glasses and dense films.", "g_per_cm3": 7.25}, "thermal_conductivity": {"method": "Calculated by the harmonic theory of Allen and Feldman, in r²SCAN+rVV10 without spin, by our plane-wave PAW DFT code. That relaxed the cell's atoms again at its volume, to 0.003 eV/Å, and found its force constants by perturbation theory, at 500 eV and Γ. They were interpolated to 4×4×4 wavevectors, with the long-ranged forces of the Born charges. A mode's diffusivity sums its couplings to the others by the heat flux, and we gave that sum's delta function a Gaussian's standard deviation of 0.85 meV, which is four spacings of the lower half of the modes. The modes have Bose–Einstein statistics, and the structure is frozen at every temperature. Anharmonicity, the long free paths of sound waves, any electrons' heat and a film's interfaces are left out.", "known_error": "It usually reads low, and it failed its check on films. For about 55 bulk oxide glasses at room temperature, it gave a median 0.8 of the measured value, and 0.65 to 1.1 for eight in ten. About a quarter of those were measured as diffusivities, which we multiplied by our own heat capacities. For 19 oxide and nitride films the median was 0.8 too, but that range was 0.5 to 1.6, and it predicted the changes between one laboratory's films no better than assuming none. In–Zn and In–Ga–Zn oxides read 0.45 to 0.75, and no oxide of Hf or Zr could be checked. Other temperatures are nearly unchecked, and the cold values can be much lower still, as Si₃N₄'s was at 100 K.", "cautions": ["Some of these results are doubtful; see the notes after them."], "at_300_k_w_per_m_k": 0.716, "along_x_y_and_z_at_300_k_w_per_m_k": [0.746, 0.714, 0.687], "by_temperature_w_per_m_k": {"100 K": 0.409, "150 K": 0.535, "200 K": 0.62, "250 K": 0.677, "300 K": 0.716, "400 K": 0.761, "500 K": 0.785, "600 K": 0.799}, "notes_on_the_results": {"cautions": ["In this cell, some interpolated modes away from Γ are imaginary, and are left out."]}}, "dielectric_response": {"method": "Perturbation theory in r²SCAN+rVV10 by our DFT code, on a shifted 2×2×2 mesh, with the ions' part from the harmonic modes at Γ. One soft mode can dominate that part in a cell.", "known_error": "These weren't themselves checked against measurements. In 356 oxide cells both constants were a median 2% above those of a method in VASP, whose static constant erred by about 25% against measured oxides. That one was 1.6 to 1.8 times too high for five of nine films with much La or Zr, and only 0.4 to 0.6 of the four highest measured constants, those of Nb₂O₅, SrTa₂O₆, LaLuO₃ and a bismuth borate.", "electronic_dielectric_constant": 4.93, "static_dielectric_constant": 24.5, "mean_born_charges_e": {"Hf": 4.24, "La": 4.14, "N": -3.19, "O": -2.66}}, "run_times": ["r²SCAN+rVV10 relaxation, perturbation theory with a field and Allen–Feldman sums in our DFT code (102 atoms): 1,134 s on 16 vCPUs (AMD EPYC)."]}